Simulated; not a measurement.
{"formula": "MnCoPt2", "space_group": "P4/mmm", "property": "magnetocrystalline anisotropy and orbital moments", "method": {"name": "r²SCAN with spin–orbit coupling, in the projected form, by second variation, summed by tetrahedra", "program": "dft", "known_error": "On 20 ferromagnetic metals in our tests, given their measured structures and orders, it had the measured easy direction for 16 and the anisotropy constant within a factor of two for 10, but another order can reverse its sign. r²SCAN has no unique form for spins that can tilt. On 60 random magnets with small cells, in the DFT code but with smearing, older PAW data and coarser k-meshes, the spin–orbit part in its multicollinear form, which we trust less, differed from the projected form's by a median of 21%, and had the other sign for 6. In the projected form, second variation came within 10% of self-consistent runs for 56 of the 58 of those that had both."}, "notes": ["With so heavy an element, second variation can be a third off a self-consistent result.", "The anisotropy is for 0 K, and includes the dipolar energy. We haven't tested the orbital moments against measurements.", "The remaining notes are on the crystal's structure and ground state.", "r²SCAN puts the magnetic metals Cr, Fe and Co too low in energy beside many of their compounds, so one that has been made can seem unstable, most of all where that element is among its competing phases.", "r²SCAN can give a metal moments that are too large, or that the real one lacks, and can choose the wrong order."], "caution": "The crystal's structure or ground state is in some doubt; see the notes after the results.", "structure": {"cell": {"a": 3.923, "c": 3.662}, "sites": [["Mn", "1a", 0, 0, 0], ["Co", "1c", 0.5, 0.5, 0], ["Pt", "2e", 0, 0.5, 0.5]], "relaxed_in": "r²SCAN", "starting_structure": "a calculated one from the Alexandria database"}, "values": {"anisotropy_constant_MJ_per_m3": 6.95, "anisotropy_energy_meV_per_magnetic_atom": 1.2, "easy_axis": "[110]", "hard_axis": "[1 −1 0]", "direction_is_clear_of_the_k_point_error": true, "orbital_moments_μB": {"spins along [110]": {"Mn": 0.025, "Co": 0.062}, "spins along c": {"Mn": 0.031, "Co": 0.086}}}, "ground_state": {"method": "r²SCAN", "program": "dft", "energy_above_hull_meV_per_atom": 36, "magnetic_order": "antiferromagnetic"}, "notes_on_the_results": {"notes": ["In the calculated order, spins are opposed in half of the Co–Mn pairs at 2.77 Å and in none of the Co–Co pairs at 3.66 Å. The real crystal's pattern can be another.", "Spin–orbit coupling is added to the collinear state by second variation. In r²SCAN the spin moments within atomic spheres are Mn ±3.95, Co ±2.19 μB. The magnetic atoms are taken to be those of Mn and Co.", "The easiest direction is [110]. Spins along c cost 1.22 meV per magnetic atom more, and along [1 −1 0], the hardest, 2.63. The barrier between the first two is K = 6.95 MJ/m³, to within about 0.24 from the k-points and how they are summed. The order has less symmetry than the crystal, and these directions are for one of its domains.", "In meV per magnetic atom, the energy along c less that along [110] is made of +1.15 from spin–orbit coupling in second variation with smearing, +0.04 from removing the smearing and +0.03 from the dipolar fields between the atoms (without a sample's shape). Half the change in each element's spin–orbit energy is Mn +0.13, Co +0.01, Pt +0.66. That splits what two elements cause together equally between them, and would add up to the first part if second order were exact.", "Orbital moments are means over a site's atoms, projected on orthogonalised (Löwdin) atomic orbitals, in second variation, and positive where parallel to the atom's spin.", "The dipolar part is summed over the spin density of the run without spin–orbit coupling. It leaves out each atom's field on itself, taking an atom to be all the points that lie nearest to it.", "In its projected form, r²SCAN sees the spin density only along the direction that is being tested, so a tilt of the spins away from that direction has no exchange field.", "The finest k-mesh has 3,456 points. The directions' energies are summed on it by tetrahedra, which have no smearing but converge more slowly with the k-mesh. The density, the spin and orbital moments and the elements' shares have a Gaussian smearing of 0.1 eV. The PAW data and the cutoff, of 627 eV, are the defaults of the DFT code.", "The remaining notes are on the crystal's structure and ground state.", "In its magnetic order, a distortion strains the crystal by up to 0.4%, which is averaged out in the structure that is given."]}, "run_times": {"this_property": ["r²SCAN single point (8 atoms, 432 k-points, spin-polarised): 34 s on 8 vCPUs (Intel Xeon).", "NumPy and SciPy, dipolar sum over the spin density: 4 s on 8 vCPUs (Intel Xeon).", "r²SCAN single point with force-theorem magnetic anisotropy, continued from the converged state (8 atoms, 432 k-points, 3,456-point k-mesh for the non-self-consistent bands, spin-polarised): 5.2 min on 8 vCPUs (Intel Xeon).", "Together these used 47 vCPU-minutes."]}}